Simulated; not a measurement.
{"formula": "K3NpSb3Se8", "space_group": "R-3m", "property": "relaxed structure and formation energy", "method": {"name": "r²SCAN+rVV10", "program": "dft", "known_error": "On compounds of Pa to Cm in our tests, with or without rVV10, it missed over 50 measured formation enthalpies by 0.07 to 0.08 eV per atom and 147 volumes by 2.2% on average."}, "notes": ["A learned potential took the relaxation's first steps, and DFT finished it. No distortion of lower symmetry was looked for, except any that an order of spins or orbitals brings, so the crystal may be unstable against one.", "In our tests the cohesive energies of Th to Cm missed by up to 1 eV per atom.", "A label such as Se1 counts that element's sites, in the structure's order.", "The formation energy is relative to bcc K, α-Np, rhombohedral Sb and trigonal Se.", "A partly filled 5f shell has several states in r²SCAN, and a calculation can end in one that is up to 0.1 eV per atom above the lowest, with another gap and another ranking of the magnetic orders.", "The moments on neptunium are the spins alone, without the orbital moment, which opposes the spin and is usually as large or larger. The real moments on neptunium, and their order, may be quite different, or they may vanish.", "Neptunium has no stable isotope, so this crystal is radioactive.", "The calculation leaves out spin–orbit coupling, which may narrow its gap.", "r²SCAN+rVV10 can choose the wrong magnetic order, or give one to a crystal that really has none."], "structure": {"cell": {"a": 8.308, "c": 23.092}, "sites": [["K", "9d", 0.5, 0, 0.5], ["Np", "3a", 0, 0, 0], ["Sb", "9e", 0.5, 0, 0], ["Se", "6c", 0, 0, 0.2633], ["Se", "18h", 0.164, 0.836, 0.0678]], "relaxed_in": "r²SCAN+rVV10", "before_relaxation": {"source": "a calculated one from the Alexandria database", "space_group": "R-3m", "cell": {"a": 8.415, "c": 23.542}, "sites": [["K", "9d", 0.5, 0, 0.5], ["Np", "3a", 0, 0, 0], ["Sb", "9e", 0.5, 0, 0], ["Se", "6c", 0, 0, 0.2644], ["Se", "18h", 0.1632, 0.8368, 0.0662]]}}, "values": {"formation_energy_eV_per_atom": -0.956, "cohesive_energy_eV_per_atom": 3.47, "band_gap_eV": 1.04, "gap_is_direct": false, "least_direct_gap_eV": 1.1, "density_g_per_cm3": 4.88, "volume_Å3_per_atom": 30.67, "magnetic_order": "antiferromagnetic", "kind_of_order_is_decided_in_this_method": true, "net_moment_μB_per_formula_unit": 0.0, "dimensions_of_bonding": 3, "is_polar": false, "nearest_neighbours_Å": {"Np–Se": 2.83, "Sb–Se": 2.88, "K–Se": 3.28}, "neighbours": {"K": "6 Se (2 at 3.28 and 4 at 3.30 Å) [KSe₆ octahedron, angles 77 to 103°]", "Np": "6 Se at 2.83 Å [NpSe₆ octahedron]", "Sb": "6 Se (4 at 2.88 and 2 at 2.89 Å) [SbSe₆ octahedron, angles 86 to 94°]", "Se1": "3 Sb at 2.89 Å and 3 K at 3.28 Å", "Se2": "1 Np at 2.83 Å, 2 Sb at 2.88 Å and 2 K at 3.30 Å"}}, "notes_on_the_results": {"notes": ["Through its 6 Se, Np shares edges with 6 Sb. Through its 6 Se, Sb shares edges with 2 Np and 4 Sb. That count leaves out K.", "No energy above the hull was calculated in this method.", "The spins lie 8.3 Å or more apart and hardly couple, so they would be paramagnetic at all but the lowest temperatures.", "Its gap is called direct or indirect in the zone of the magnetic cell, which is twice as large as the crystal's primitive cell and folds its bands. r²SCAN puts the filled 5f levels of neptunium too high and the empty ones too low, so the real gap may be much wider than r²SCAN's.", "The f electrons can settle in several states here, and a plain start needn't reach the lowest. So after a first relaxation and search of the magnetic orders, the DFT code searched for it, on coarse settings and with no symmetry imposed. The r²SCAN+rVV10 structure and order were then found again, starting from that search's orbitals. A lower state may still exist, as in a larger cell. Each search of the orbitals was also tried with a negligible U, of 10⁻⁶ eV, which can change where it ends. The crystal isn't compared with competing phases, since their orbitals weren't searched in that way. The ground state wasn't run with spin–orbit coupling, since such a run can't be started from chosen orbitals here."]}, "run_times": {"relaxation_and_ground_state": ["The learned potential PET-OMat, first guess at the structure, which DFT may not use (15 atoms): 7 s on 4 vCPUs (AMD EPYC).", "r²SCAN+rVV10 single point, 14 runs (spin-polarised): from 84 s (15 atoms, 32 k-points, light settings) to 20 min (30 atoms, 24 k-points) on 4 vCPUs (Intel Xeon), summing to 71 min.", "r²SCAN+rVV10 single point, 6 runs (spin-polarised): from 51 s (30 atoms, 16 k-points, light settings) to 6.9 min (30 atoms, 54 k-points) on 16 vCPUs (Intel Xeon), summing to 16 min.", "r²SCAN+rVV10 single point (30 atoms, 24 k-points, spin-polarised): 2.8 min on 8 vCPUs (Intel Xeon).", "r²SCAN+rVV10 relaxation (15 atoms, 25 k-points, spin-polarised, 6 steps): 3.1 min on 16 vCPUs (Intel Xeon).", "r²SCAN+rVV10 relaxation (15 atoms, 25 k-points, spin-polarised, 4 steps): 4.6 min on 4 vCPUs (Intel Xeon).", "r²SCAN+rVV10 search for the lowest filling of the orbitals, 2 runs (30 atoms, 4 k-points, spin-polarised, light settings): 3.5 to 5.0 min each on 8 vCPUs (Intel Xeon).", "r²SCAN+rVV10 search for the lowest filling of the orbitals, 3 runs (spin-polarised, light settings): from 2.2 min (15 atoms, 9 k-points) to 5.4 min (30 atoms, 4 k-points) on 4 vCPUs (Intel Xeon), summing to 11 min.", "r²SCAN+rVV10 search for the lowest filling of the orbitals (30 atoms, 4 k-points, spin-polarised, light settings): 6.9 min on 16 vCPUs (Intel Xeon).", "r²SCAN+rVV10 single point with band energies, 3 runs (30 atoms, 54 k-points, spin-polarised): from 5.8 min (bands at 10 k-points) to 11 min (bands at 51 k-points) on 16 vCPUs (Intel Xeon), summing to 24 min.", "Together these used 21 vCPU-hours."]}}